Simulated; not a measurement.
{"material": "amorphous SiO₂/largely crystalline HfO₂ with an oxide layer of 75% Eu and 25% U", "family": "dipole layers between amorphous silica and largely crystalline hafnia", "design": {"dopant": "Eu", "codopant": "U", "share": 25}, "added_cations_1e14_per_cm2": {"Eu": 5.44, "U": 1.81}, "method": "Learned potentials made this structure. NEP89 quenched the two films, and PET-MAD relaxed them, and then, with every mass set to 25 u, melted the middle of the stack at 5000 K, held it at 3200 K for 4.5 ps, cooled it to 1400 K in 9 ps and then to 100 K, and relaxed it. r²SCAN in VASP at 420 eV (PAW, Γ point, dipole correction) then relaxed it for up to 12 steps, towards 0.12 eV/Å. Atoms tagged 0 stayed where the potentials put them, and those tagged 2 moved as one body. A threshold shift is the vacuum step of a blank, which is the same stack with a layer of HfO₂, less this stack's. The learned potential is poor for open 4f shells, so it melted Y in place of Eu, and only the DFT relaxation tells the two apart. There Eu is trivalent, with its 4f electrons held in the core, so their levels are left out of the gap. Our DFT code has no PAW file of Eu, Gd or Yb with 4f in the core, so VASP calculated these cells. The undoped ones are our DFT code's.", "check_against_measurements": "This method missed its check: for six elements, differences between mean shifts were 0.32 V off, where 0.25 was allowed and predicting no change gives 0.44. That supports a large change's direction, and not its size. The other quantities are unchecked. No measured shift was compared for Eu. No measured shift was compared for U.", "limits": "There is no silicon channel, gate metal or fixed charge, and the layer was put at the interface by hand. The potentials have no explicit long-range electrostatics. PET-MAD's energies favour large dipoles more than r²SCAN's do, so it probably exaggerates differences between layers. The slab's free faces can set its gap. The melt's height is fixed by an assumed volume for each oxide, which the added thickness mostly repeats.", "note": "This is one small glass. Its step scatters from glass to glass by 0.6 to 1.2 V, depending on the layer, so only the mean of many is a prediction. A state's shares are of its weight inside VASP's PAW spheres, and another division would give other shares.", "zero_of_the_shifts": "The blank only adds HfO₂ to HfO₂, which should shift nothing, yet its vacuum step lies 0.26 ± 0.05 V from that of the stack with no layer, for an unknown cause. So the zero of these shifts is unsure by about that much, and those from the blank were mostly more negative than the measured ones.", "threshold_shift_of_all_cells_V": {"mean": -0.337, "standard_error": 0.071, "cells": 123, "mean_from_the_stack_with_no_layer": -0.099}, "r2SCAN": {"vacuum_step_hafnia_less_silica_eV": -1.245, "slab_gap_eV": 1.159, "highest_filled_state_shares": {"O": 0.97, "Si": 0.02, "Hf": 0.0, "Eu": 0.01, "U": 0.0}, "lowest_empty_state_shares": {"O": 0.03, "Si": 0.0, "Hf": 0.0, "Eu": 0.0, "U": 0.97}, "threshold_shift_V": -0.172, "largest_force_left_eV_per_angstrom": 0.289, "dopants": {"Eu": {"effective_coordination_number": 6.03, "oxygen_bond_angstrom": 2.349, "share_of_its_oxygens_on_Si": 0.34, "share_of_its_oxygens_on_Hf": 0.66}, "U": {"effective_coordination_number": 4.89, "oxygen_bond_angstrom": 2.053, "share_of_its_oxygens_on_Si": 0.42, "share_of_its_oxygens_on_Hf": 0.5}}, "Si_O_Si_bridges": 42, "oxygens_on_one_Si": 13, "O_O_bonds": 0}, "structure_from_the_learned_potentials": {"cell_angstrom": [10.5, 10.5, 30.0], "elements": "O O O O O O Si O O O O O Si Si O O Si O O Si O O Si Si O O O Si O Si Si O O O O O Si O O O Si O O Si Si Si O Si Si Si Si Si O O Si Si O O O O O Si O O Si O O O O O O O Hf O Hf Hf O Hf Hf Hf O Hf O O O O O O O Hf Hf O Hf Hf O O O O Hf O O O Hf O O O O Hf O O O O O Hf O O O Hf Hf Hf O Hf O O O Hf Hf O O O O O O O O O O Hf Hf O O O Hf O O Eu O U O U O O O O O O O Eu Eu O O O Eu Eu O O Eu", "tags": "11011101000011110100001111110101011001101010001011111001111110011000000121112121222212212121211121221121211211122111211112222122112212222121112211111111111111111111111", "positions_angstrom": [[6.583, 3.497, 11.481], [3.521, 10.473, 10.926], [5.738, 10.232, 6.469], [6.05, 7.139, 14.135], [2.182, 4.634, 15.294], [6.914, 10.387, 14.336], [6.43, 6.566, 7.698], [1.652, 5.822, 11.682], [1.25, 0.537, 7.582], [0.655, 1.933, 5.462], [3.642, 8.702, 6.908], [6.142, 5.999, 9.219], [4.156, 2.192, 17.314], [4.93, 6.485, 10.171], [10.047, 1.387, 9.278], [4.311, 8.966, 12.976], [0.728, 7.141, 8.099], [2.266, 1.873, 9.615], [9.621, 7.134, 5.552], [8.644, 1.46, 8.437], [10.139, 5.967, 7.856], [3.02, 0.403, 5.79], [3.086, 5.328, 12.081], [6.279, 1.048, 13.406], [5.276, 9.63, 20.853], [6.61, 0.934, 11.788], [9.875, 6.256, 11.858], [1.671, 3.699, 14.032], [0.461, 9.756, 5.357], [5.025, 7.505, 12.953], [0.999, 1.764, 8.619], [4.104, 5.24, 10.827], [2.16, 6.698, 7.446], [0.697, 7.326, 9.7], [4.941, 2.038, 10.067], [4.944, 6.432, 6.983], [1.363, 0.512, 5.966], [7.588, 2.203, 9.475], [9.457, 6.253, 14.637], [7.773, 0.113, 8.211], [3.69, 1.065, 9.754], [8.379, 9.39, 6.04], [1.991, 10.049, 13.085], [7.14, 9.61, 7.097], [4.124, 10.233, 6.847], [3.674, 7.267, 7.618], [2.384, 8.069, 11.382], [10.28, 2.947, 6.447], [0.798, 7.214, 11.332], [9.594, 5.452, 13.192], [0.473, 9.335, 13.488], [6.459, 2.112, 10.644], [2.828, 3.932, 12.884], [0.056, 8.493, 7.503], [9.87, 8.713, 6.05], [3.031, 9.366, 11.99], [0.824, 8.439, 14.818], [0.111, 8.492, 12.178], [4.79, 3.504, 16.634], [0.181, 4.278, 13.627], [9.991, 0.026, 13.858], [9.252, 5.818, 6.5], [8.962, 2.128, 6.985], [5.553, 7.295, 11.435], [6.893, 3.775, 13.028], [9.746, 4.379, 5.856], [3.961, 7.389, 9.213], [6.796, 8.162, 7.761], [7.65, 5.815, 6.905], [4.055, 0.388, 8.34], [0.745, 3.134, 7.762], [1.477, 2.164, 14.452], [5.2, 6.795, 23.113], [8.76, 1.789, 20.98], [6.918, 3.272, 20.564], [7.696, 6.824, 15.614], [5.199, 2.911, 24.586], [6.918, 8.432, 20.527], [3.449, 4.207, 24.216], [5.305, 0.578, 19.436], [1.7, 2.912, 24.589], [6.951, 9.458, 24.214], [10.45, 0.429, 22.828], [6.949, 2.958, 22.632], [6.629, 5.095, 15.882], [5.202, 8.164, 24.584], [5.199, 0.104, 24.638], [6.881, 9.821, 18.83], [3.447, 2.957, 22.631], [0.039, 8.603, 16.669], [3.45, 9.458, 24.214], [6.996, 7.056, 19.118], [6.947, 4.208, 24.216], [10.465, 3.186, 20.462], [7.067, 1.91, 19.085], [1.748, 1.922, 20.804], [3.45, 0.43, 22.824], [4.121, 6.204, 16.65], [8.697, 6.794, 23.114], [10.453, 8.208, 22.628], [3.653, 10.035, 18.964], [5.186, 4.342, 20.642], [10.45, 9.455, 24.215], [3.868, 2.175, 18.927], [3.451, 5.68, 22.827], [9.26, 3.331, 16.24], [5.252, 1.82, 21.033], [1.699, 6.794, 23.112], [10.292, 1.816, 18.905], [5.462, 4.314, 13.682], [1.628, 9.648, 20.525], [8.7, 8.163, 24.585], [8.699, 0.104, 24.643], [8.548, 5.741, 19.18], [3.326, 7.272, 19.087], [8.787, 6.182, 17.191], [10.45, 2.955, 22.634], [8.677, 0.565, 19.229], [10.41, 8.619, 20.595], [3.346, 3.374, 20.545], [8.639, 9.675, 20.774], [5.201, 1.544, 23.114], [3.451, 8.207, 22.629], [1.699, 5.353, 24.639], [5.199, 5.354, 24.641], [1.736, 5.936, 19.253], [1.699, 1.544, 23.116], [8.701, 2.913, 24.589], [4.737, 9.74, 15.846], [10.468, 4.774, 18.816], [8.696, 5.354, 24.642], [6.948, 5.68, 22.826], [1.453, 7.12, 20.89], [6.953, 8.208, 22.628], [1.699, 8.162, 24.583], [6.952, 0.432, 22.826], [1.7, 0.103, 24.642], [3.45, 8.625, 20.5], [10.448, 4.208, 24.218], [1.602, 4.448, 20.8], [5.188, 7.139, 20.99], [8.926, 7.071, 20.789], [8.701, 1.545, 23.117], [10.447, 5.68, 22.828], [5.486, 1.224, 17.262], [1.689, 0.566, 18.716], [7.027, 4.448, 18.714], [4.597, 5.198, 15.224], [8.177, 0.783, 16.908], [6.6, 9.828, 16.357], [3.2, 4.656, 18.89], [8.097, 4.794, 13.141], [2.822, 1.575, 16.739], [6.337, 7.9, 16.702], [7.164, 2.41, 13.892], [4.734, 1.309, 13.748], [8.688, 4.323, 20.688], [5.09, 5.918, 19.041], [0.034, 5.072, 16.367], [0.825, 10.443, 16.632], [3.811, 6.359, 13.21], [0.888, 6.972, 17.588], [10.026, 1.358, 15.486], [7.208, 3.043, 16.954], [8.634, 8.677, 16.006], [10.101, 9.427, 18.688], [3.115, 0.476, 14.831]]}, "structure_after_r2SCAN": {"cell_angstrom": [10.5, 10.5, 30.0], "elements": "O O O O O O Si O O O O O Si Si O O Si O O Si O O Si Si O O O Si O Si Si O O O O O Si O O O Si O O Si Si Si O Si Si Si Si Si O O Si Si O O O O O Si O O Si O O O O O O O Hf O Hf Hf O Hf Hf Hf O Hf O O O O O O O Hf Hf O Hf Hf O O O O Hf O O O Hf O O O O Hf O O O O O Hf O O O Hf Hf Hf O Hf O O O Hf Hf O O O O O O O O O O Hf Hf O O O Hf O O Eu O U O U O O O O O O O Eu Eu O O O Eu Eu O O Eu", "tags": "11011101000011110100001111110101011001101010001011111001111110011000000121112121222212212121211121221121211211122111211112222122112212222121112211111111111111111111111", "positions_angstrom": [[6.624, 3.655, 11.419], [3.638, 10.693, 10.932], [5.738, 10.232, 6.469], [6.195, 7.508, 14.034], [2.445, 4.997, 15.24], [6.984, 10.657, 14.352], [6.43, 6.566, 7.698], [1.785, 6.088, 11.755], [1.25, 0.537, 7.582], [0.655, 1.933, 5.462], [3.642, 8.702, 6.908], [6.142, 5.999, 9.219], [4.358, 2.762, 17.232], [5.005, 6.604, 10.162], [10.05, 1.375, 9.277], [4.372, 9.235, 12.939], [0.728, 7.141, 8.099], [2.286, 1.943, 9.575], [9.621, 7.134, 5.552], [8.644, 1.46, 8.437], [10.139, 5.967, 7.856], [3.02, 0.403, 5.79], [3.216, 5.562, 12.083], [6.336, 1.286, 13.39], [5.535, 10.38, 20.803], [6.612, 1.111, 11.772], [9.97, 6.426, 11.709], [1.851, 4.051, 14.026], [0.461, 9.756, 5.357], [5.154, 7.823, 12.849], [0.999, 1.764, 8.619], [4.236, 5.37, 10.87], [2.16, 6.698, 7.446], [0.784, 7.413, 9.674], [4.981, 2.2, 9.957], [4.944, 6.432, 6.983], [1.363, 0.512, 5.966], [7.615, 2.267, 9.441], [9.432, 6.681, 14.429], [7.773, 0.113, 8.211], [3.741, 1.198, 9.691], [8.379, 9.39, 6.04], [2.033, 10.303, 13.031], [7.14, 9.61, 7.097], [4.124, 10.233, 6.847], [3.674, 7.267, 7.618], [2.436, 8.334, 11.313], [10.28, 2.947, 6.447], [0.88, 7.412, 11.297], [9.684, 5.737, 13.101], [0.524, 9.602, 13.439], [6.476, 2.256, 10.593], [2.99, 4.17, 12.867], [0.056, 8.493, 7.503], [9.87, 8.713, 6.05], [3.08, 9.61, 11.958], [0.875, 8.807, 14.846], [0.194, 8.637, 12.208], [4.991, 4.095, 16.605], [0.376, 4.727, 13.704], [10.009, 0.298, 13.68], [9.252, 5.818, 6.5], [8.962, 2.128, 6.985], [5.635, 7.55, 11.33], [7.023, 3.975, 12.936], [9.746, 4.379, 5.856], [3.961, 7.389, 9.213], [6.796, 8.162, 7.761], [7.65, 5.815, 6.905], [4.055, 0.388, 8.34], [0.745, 3.134, 7.762], [1.578, 2.52, 14.383], [5.453, 7.604, 22.995], [8.994, 2.554, 20.877], [7.168, 4.019, 20.454], [7.864, 7.409, 15.531], [5.452, 3.72, 24.468], [7.161, 9.149, 20.439], [3.703, 5.016, 24.098], [5.526, 1.29, 19.406], [1.953, 3.72, 24.47], [7.204, 10.267, 24.096], [10.703, 1.237, 22.71], [7.203, 3.766, 22.514], [6.773, 5.712, 15.857], [5.455, 8.972, 24.466], [5.453, 0.912, 24.52], [7.081, 10.479, 18.751], [3.701, 3.765, 22.513], [0.152, 9.22, 16.679], [3.703, 10.266, 24.096], [7.325, 7.753, 19.061], [7.201, 5.016, 24.098], [10.715, 3.931, 20.368], [7.272, 2.578, 19.029], [1.981, 2.682, 20.696], [3.703, 1.238, 22.706], [4.238, 6.817, 16.418], [8.951, 7.602, 22.996], [10.706, 9.017, 22.51], [3.93, 10.701, 18.886], [5.439, 5.085, 20.444], [10.703, 10.264, 24.097], [4.064, 2.824, 18.838], [3.704, 6.489, 22.709], [9.484, 3.897, 16.094], [5.472, 2.607, 20.93], [1.952, 7.602, 22.994], [10.484, 2.538, 18.823], [5.689, 4.63, 13.67], [1.876, 10.359, 20.413], [8.953, 8.971, 24.467], [8.952, 0.913, 24.525], [8.844, 6.445, 19.102], [3.549, 7.963, 18.984], [9.007, 6.812, 17.064], [10.704, 3.764, 22.516], [8.91, 1.29, 19.16], [10.664, 9.342, 20.498], [3.603, 4.114, 20.422], [8.884, 10.409, 20.669], [5.454, 2.353, 22.995], [3.704, 9.015, 22.511], [1.953, 6.162, 24.521], [5.452, 6.162, 24.523], [1.983, 6.638, 19.201], [1.953, 2.352, 22.998], [8.954, 3.721, 24.471], [4.901, 10.233, 15.963], [10.727, 5.433, 18.729], [8.949, 6.162, 24.524], [7.202, 6.488, 22.708], [1.729, 7.87, 20.813], [7.206, 9.017, 22.51], [1.952, 8.97, 24.465], [7.205, 1.24, 22.708], [1.954, 0.912, 24.523], [3.71, 9.324, 20.394], [10.702, 5.016, 24.1], [1.862, 5.193, 20.719], [5.437, 7.907, 20.848], [9.223, 7.806, 20.698], [8.955, 2.354, 22.999], [10.701, 6.488, 22.71], [5.696, 1.809, 17.204], [1.898, 1.267, 18.618], [7.36, 5.129, 18.618], [4.8, 5.657, 15.129], [8.37, 1.364, 16.866], [6.757, 10.359, 16.45], [3.404, 5.338, 18.754], [8.306, 4.888, 13.01], [3.037, 2.158, 16.635], [6.483, 8.389, 16.698], [7.301, 2.624, 13.823], [4.816, 1.627, 13.759], [8.941, 5.074, 20.611], [5.365, 6.648, 18.771], [0.252, 5.649, 16.235], [1.026, 10.996, 16.421], [3.968, 6.65, 13.14], [1.031, 7.7, 17.654], [10.051, 1.82, 15.212], [7.44, 3.643, 16.899], [8.748, 9.264, 15.999], [10.325, 10.184, 18.594], [3.137, 0.768, 14.866]]}, "run_times": ["melt and quench of 2 cells with the learned potential PET-MAD, 64 runs (167 atoms): 3,577 to 6,317 s each on 4 vCPUs (AMD EPYC, Intel Xeon).", "r²SCAN relaxation in VASP, 128 runs (167 atoms): 1,064 to 16,756 s each on 16 vCPUs (AMD EPYC, Intel Xeon).", "HSE06 single point in VASP, 4 runs (167 atoms): 1,799 to 2,546 s each on 16 vCPUs (AMD EPYC)."]}